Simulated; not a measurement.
{"formula": "CsMgPdF6", "space_group": "Imma", "property": "Bader charges", "method": {"name": "r²SCAN, with Bader's analysis of the density", "program": "our DFT code", "known_error": "In our tests on over 100 crystals, our DFT code's and VASP's mean charges of an element differed by 0.01 e in the median, and by about 0.3 e at most, in perchlorates, where our DFT code's match a calculation with all the electrons."}, "notes": ["Sites are numbered by element in the order of the structure's list, and are given only where an element's atoms differ by 0.05 e or more.", "A Bader charge is not an oxidation state: in a salt it's usually smaller, and in an alloy it also counts how the atoms share the space.", "Our own script averages the atoms' charges, and gives any maximum of the density on a bond between two like atoms of a non-metal or metalloid to those atoms.", "The remaining notes are on the crystal's structure and ground state.", "r²SCAN can choose the wrong magnetic order, or give one to a crystal that really has none."], "caution": "The crystal's structure or ground state is in some doubt; see the notes after the results.", "values": {"mean_charges_e": {"Cs": 0.95, "Mg": 1.8, "Pd": 1.63, "F": -0.73}, "charges_of_unlike_sites_e": {"F1": -0.88, "F2": -0.68, "F3": -0.7}, "mean_basin_volumes_Å3": {"Cs": 38.4, "Mg": 4.4, "Pd": 12.2, "F": 14.9}}, "structure": {"cell": {"a": 7.189, "b": 7.832, "c": 10.274}, "sites": [["Cs", "4e", 0, 0.25, 0.6096], ["Mg", "4c", 0.25, 0.25, 0.25], ["Pd", "4a", 0, 0, 0], ["F", "4e", 0, 0.25, 0.3117], ["F", "4e", 0, 0.25, 0.9138], ["F", "16j", 0.1996, 0.063, 0.1206]], "relaxed_in": "r²SCAN", "starting_structure": "a calculated one from the Alexandria database"}, "ground_state": {"method": "r²SCAN", "program": "our DFT code", "energy_above_hull_meV_per_atom": 22, "magnetic_order": "antiferromagnetic"}, "notes_on_the_results": {"notes": ["The remaining notes are on the crystal's structure and ground state.", "Without a U, the gap in r²SCAN of a compound with moments on an open d shell can be several times too narrow."]}, "run_times": {"this_property": ["Our DFT code, r²SCAN single point with Bader charges (36 atoms, 72 k-points, spin-polarised): 63 s on 16 vCPUs (Intel Xeon)."]}}